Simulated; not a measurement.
{"material": "amorphous Lu₀.₆Ga₀.₄O₁.₅ on 4H-SiC", "family": "amorphous insulators on GaN and silicon carbide", "design": {"channel": "4H-SiC", "host": "Lu", "guest": "Ga", "share": 0.4, "nitrogen": 0}, "what": "one periodic stack of amorphous Lu₀.₆Ga₀.₄O₁.₅ and 4H-SiC(0001), with two interfaces", "formula": "Ga16Lu24C120H24O72Si120", "method": "Quenched from the melt with the learned potential PET-MAD, and partly relaxed in r²SCAN with the channel's inner planes held. The barriers use this stack's line-up, HSE06 edges for the channel, and dielectric-dependent PBE0 edges for the vibrating glass. The channel is two mirrored halves, whose backs are capped with hydrogen and face each other across a gap.", "check_against_measurements": {"summary": "Barriers for holes were compared with 18 photoemission values from three groups, mostly of simple oxides on GaN. A change of insulator within one group's values was 0.63 eV off, against 1.03 eV for predicting no change, but among the metal oxides alone it was hardly better than predicting no change. Barriers for electrons failed the same check (1.6 eV off, no better than no change), and oxynitrides, the interface's own dipole and the other properties are unchecked.", "properties": {"barrier for holes": {"bar": "missed, with an error in a change of 0.63 eV, where 0.5 was allowed and predicting no change gives 1.03", "least_change_taken_as_resolved": "0.65 eV"}}, "failed": {"barrier for electrons": "an error in a change of 1.63 eV, against a bar of 0.50 and 1.60 for predicting no change"}}, "known_limit": "Against 12 measured cases on GaN and SiC, ten of this method's conduction edges were within about 0.8 eV, as often high as low. MgO's was about 3 eV too low, and that of an oxide of Al and Ti 1.5 eV too high. So a change in the barrier for electrons between insulators was no better than predicting none.", "caveats": ["By our own rule, a cell is partly crystallised if its cations' strongest Bragg peak is over half a perfect crystal's. Glassy ones have 0.15 to 0.4 of it, and some lie between.", "The hybrid's gaps of these glasses can miss those of real films by about 2 eV either way. Silica's is 9.9 eV against a measured 8.9 (Afanas'ev and Stesmans, 2000), and MgO's barriers on GaN are 2.3 eV for holes and 0.1 for electrons, against a measured 1.2 and 2.8 (Supardan and colleagues, 2019)."], "quench_ps": 13.8, "partly_crystallised": false, "strongest_bragg_peak_of_the_cations": 0.218, "barriers_ev": {"electrons": -0.145, "holes": 2.356}, "r2scan_gap_at_one_k_point_ev": 2.443, "largest_force_left_ev_angstrom": 0.139, "structure_from_learned_potential": {"lattice_angstrom": [[9.228, 5.328, 0.0], [-9.228, 5.328, 0.0], [0.0, 0.0, 44.32]], "sites_fractional": [["Si", 0.0035, 0.5023, 0.6192], ["Si", 0.163, 0.8315, 0.6184], ["Si", 0.0032, 0.0035, 0.6177], ["Si", 0.1667, 0.3324, 0.619], ["Si", 0.3382, 0.6708, 0.618], ["Si", 0.334, 0.1679, 0.6183], ["Si", 0.4949, 0.4966, 0.6178], ["Si", 0.6681, 0.8388, 0.6175], ["Si", 0.5014, 0.0037, 0.6197], ["Si", 0.6631, 0.3373, 0.6188], ["Si", 0.8296, 0.6691, 0.6198], ["Si", 0.8341, 0.1708, 0.6179], ["C", 0.1682, 0.6679, 0.6042], ["C", 0.3326, 0.0001, 0.6051], ["C", 0.1688, 0.1684, 0.6039], ["C", 0.3313, 0.4997, 0.604], ["C", 0.5022, 0.8388, 0.6041], ["C", 0.4983, 0.3332, 0.6035], ["C", 0.6632, 0.667, 0.6047], ["C", 0.8359, 0.0041, 0.6039], ["C", 0.6666, 0.1707, 0.6047], ["C", 0.8341, 0.5027, 0.6057], ["C", 0.9971, 0.8336, 0.6044], ["C", 0.0016, 0.3353, 0.6046], ["Si", 0.1668, 0.6667, 0.5617], ["Si", 0.3332, 0.9998, 0.562], ["Si", 0.1672, 0.1671, 0.5614], ["Si", 0.3327, 0.4997, 0.5615], ["Si", 0.5002, 0.8345, 0.5616], ["Si", 0.4996, 0.3331, 0.5612], ["Si", 0.666, 0.6666, 0.5618], ["Si", 0.8338, 0.0008, 0.5614], ["Si", 0.6664, 0.1673, 0.5618], ["Si", 0.8336, 0.5006, 0.5622], ["Si", 0.9992, 0.833, 0.5617], ["Si", 0.0005, 0.3339, 0.5617], ["C", 0.1667, 0.5, 0.5474], ["C", 0.3333, 0.8333, 0.5474], ["C", 0.1667, 1.0, 0.5474], ["C", 0.3333, 0.3333, 0.5474], ["C", 0.5, 0.6667, 0.5474], ["C", 0.5, 0.1667, 0.5474], ["C", 0.6667, 0.5, 0.5474], ["C", 0.8333, 0.8333, 0.5474], ["C", 0.6667, 1.0, 0.5474], ["C", 0.8333, 0.3333, 0.5474], ["C", 0.0, 0.6667, 0.5474], ["C", 0.0, 0.1667, 0.5474], ["Si", 0.1667, 0.5, 0.5047], ["Si", 0.3333, 0.8333, 0.5047], ["Si", 0.1667, 1.0, 0.5047], ["Si", 0.3333, 0.3333, 0.5047], ["Si", 0.5, 0.6667, 0.5047], ["Si", 0.5, 0.1667, 0.5047], ["Si", 0.6667, 0.5, 0.5047], ["Si", 0.8333, 0.8333, 0.5047], ["Si", 0.6667, 1.0, 0.5047], ["Si", 0.8333, 0.3333, 0.5047], ["Si", 0.0, 0.6667, 0.5047], ["Si", 0.0, 0.1667, 0.5047], ["C", 0.1667, 0.6667, 0.4905], ["C", 0.3333, 0.0, 0.4905], ["C", 0.1667, 0.1667, 0.4905], ["C", 0.3333, 0.5, 0.4905], ["C", 0.5, 0.8333, 0.4905], ["C", 0.5, 0.3333, 0.4905], ["C", 0.6667, 0.6667, 0.4905], ["C", 0.8333, 0.0, 0.4905], ["C", 0.6667, 0.1667, 0.4905], ["C", 0.8333, 0.5, 0.4905], ["C", 0.0, 0.8333, 0.4905], ["C", 0.0, 0.3333, 0.4905], ["Si", 0.1667, 0.6667, 0.4479], ["Si", 0.3333, 0.0, 0.4479], ["Si", 0.1667, 0.1667, 0.4479], ["Si", 0.3333, 0.5, 0.4479], ["Si", 0.5, 0.8333, 0.4479], ["Si", 0.5, 0.3333, 0.4479], ["Si", 0.6667, 0.6667, 0.4479], ["Si", 0.8333, 0.0, 0.4479], ["Si", 0.6667, 0.1667, 0.4479], ["Si", 0.8333, 0.5, 0.4479], ["Si", 0.0, 0.8333, 0.4479], ["Si", 0.0, 0.3333, 0.4479], ["C", 1.0, 0.5, 0.4338], ["C", 0.1667, 0.8333, 0.4338], ["C", 0.0, 0.0, 0.4338], ["C", 0.1667, 0.3333, 0.4338], ["C", 0.3333, 0.6667, 0.4338], ["C", 0.3333, 0.1667, 0.4338], ["C", 0.5, 0.5, 0.4338], ["C", 0.6667, 0.8333, 0.4338], ["C", 0.5, 1.0, 0.4338], ["C", 0.6667, 0.3333, 0.4338], ["C", 0.8333, 0.6667, 0.4338], ["C", 0.8333, 0.1667, 0.4338], ["Si", 1.0, 0.5, 0.3911], ["Si", 0.1667, 0.8333, 0.3911], ["Si", 0.0, 0.0, 0.3911], ["Si", 0.1667, 0.3333, 0.3911], ["Si", 0.3333, 0.6667, 0.3911], ["Si", 0.3333, 0.1667, 0.3911], ["Si", 0.5, 0.5, 0.3911], ["Si", 0.6667, 0.8333, 0.3911], ["Si", 0.5, 1.0, 0.3911], ["Si", 0.6667, 0.3333, 0.3911], ["Si", 0.8333, 0.6667, 0.3911], ["Si", 0.8333, 0.1667, 0.3911], ["C", 0.1667, 0.6667, 0.3768], ["C", 0.3333, 0.0, 0.3768], ["C", 0.1667, 0.1667, 0.3768], ["C", 0.3333, 0.5, 0.3768], ["C", 0.5, 0.8333, 0.3768], ["C", 0.5, 0.3333, 0.3768], ["C", 0.6667, 0.6667, 0.3768], ["C", 0.8333, 0.0, 0.3768], ["C", 0.6667, 0.1667, 0.3768], ["C", 0.8333, 0.5, 0.3768], ["C", 0.0, 0.8333, 0.3768], ["C", 0.0, 0.3333, 0.3768], ["H", 0.1667, 0.6667, 0.3527], ["H", 0.3333, 0.0, 0.3527], ["H", 0.1667, 0.1667, 0.3527], ["H", 0.3333, 0.5, 0.3527], ["H", 0.5, 0.8333, 0.3527], ["H", 0.5, 0.3333, 0.3527], ["H", 0.6667, 0.6667, 0.3527], ["H", 0.8333, 0.0, 0.3527], ["H", 0.6667, 0.1667, 0.3527], ["H", 0.8333, 0.5, 0.3527], ["H", 0.0, 0.8333, 0.3527], ["H", 0.0, 0.3333, 0.3527], ["Si", 0.9986, 0.5006, 0.0002], ["Si", 0.1608, 0.8343, 0.0005], ["Si", 0.9945, 0.9965, 0.9989], ["Si", 0.1612, 0.3347, 0.0], ["Si", 0.3308, 0.6639, 0.0022], ["Si", 0.3298, 0.1662, 0.9997], ["Si", 0.4956, 0.4984, 0.9997], ["Si", 0.659, 0.8323, 0.9994], ["Si", 0.4921, 0.9981, 0.9997], ["Si", 0.668, 0.3364, 0.9992], ["Si", 0.8292, 0.6697, 0.0005], ["Si", 0.8302, 0.1659, 0.9999], ["C", 0.1636, 0.6665, 0.0139], ["C", 0.3295, 0.0008, 0.0143], ["C", 0.1627, 0.1663, 0.013], ["C", 0.3305, 0.4975, 0.015], ["C", 0.4962, 0.8344, 0.0142], ["C", 0.4989, 0.3329, 0.0133], ["C", 0.6605, 0.6666, 0.0141], ["C", 0.8282, 0.998, 0.0135], ["C", 0.6615, 0.1657, 0.0131], ["C", 0.8327, 0.5021, 0.0138], ["C", 0.9957, 0.8329, 0.0149], ["C", 0.9956, 0.3336, 0.0146], ["Si", 0.1656, 0.6664, 0.0569], ["Si", 0.3329, 0.0005, 0.0569], ["Si", 0.1658, 0.1663, 0.0563], ["Si", 0.3331, 0.4993, 0.0572], ["Si", 0.5, 0.834, 0.057], ["Si", 0.5, 0.3332, 0.0565], ["Si", 0.6655, 0.6669, 0.0567], ["Si", 0.8325, 0.9994, 0.0564], ["Si", 0.6655, 0.1665, 0.0564], ["Si", 0.8334, 0.5003, 0.0567], ["Si", 0.9992, 0.8335, 0.057], ["Si", 0.9993, 0.3333, 0.0569], ["C", 0.1667, 0.5, 0.0709], ["C", 0.3333, 0.8333, 0.0709], ["C", 0.1667, 1.0, 0.0709], ["C", 0.3333, 0.3333, 0.0709], ["C", 0.5, 0.6667, 0.0709], ["C", 0.5, 0.1667, 0.0709], ["C", 0.6667, 0.5, 0.0709], ["C", 0.8333, 0.8333, 0.0709], ["C", 0.6667, 1.0, 0.0709], ["C", 0.8333, 0.3333, 0.0709], ["C", 0.0, 0.6667, 0.0709], ["C", 0.0, 0.1667, 0.0709], ["Si", 0.1667, 0.5, 0.1136], ["Si", 0.3333, 0.8333, 0.1136], ["Si", 0.1667, 1.0, 0.1136], ["Si", 0.3333, 0.3333, 0.1136], ["Si", 0.5, 0.6667, 0.1136], ["Si", 0.5, 0.1667, 0.1136], ["Si", 0.6667, 0.5, 0.1136], ["Si", 0.8333, 0.8333, 0.1136], ["Si", 0.6667, 1.0, 0.1136], ["Si", 0.8333, 0.3333, 0.1136], ["Si", 0.0, 0.6667, 0.1136], ["Si", 0.0, 0.1667, 0.1136], ["C", 0.1667, 0.6667, 0.1279], ["C", 0.3333, 0.0, 0.1279], ["C", 0.1667, 0.1667, 0.1279], ["C", 0.3333, 0.5, 0.1279], ["C", 0.5, 0.8333, 0.1279], ["C", 0.5, 0.3333, 0.1279], ["C", 0.6667, 0.6667, 0.1279], ["C", 0.8333, 0.0, 0.1279], ["C", 0.6667, 0.1667, 0.1279], ["C", 0.8333, 0.5, 0.1279], ["C", 0.0, 0.8333, 0.1279], ["C", 0.0, 0.3333, 0.1279], ["Si", 0.1667, 0.6667, 0.1704], ["Si", 0.3333, 0.0, 0.1704], ["Si", 0.1667, 0.1667, 0.1704], ["Si", 0.3333, 0.5, 0.1704], ["Si", 0.5, 0.8333, 0.1704], ["Si", 0.5, 0.3333, 0.1704], ["Si", 0.6667, 0.6667, 0.1704], ["Si", 0.8333, 0.0, 0.1704], ["Si", 0.6667, 0.1667, 0.1704], ["Si", 0.8333, 0.5, 0.1704], ["Si", 0.0, 0.8333, 0.1704], ["Si", 0.0, 0.3333, 0.1704], ["C", 1.0, 0.5, 0.1845], ["C", 0.1667, 0.8333, 0.1845], ["C", 0.0, 0.0, 0.1845], ["C", 0.1667, 0.3333, 0.1845], ["C", 0.3333, 0.6667, 0.1845], ["C", 0.3333, 0.1667, 0.1845], ["C", 0.5, 0.5, 0.1845], ["C", 0.6667, 0.8333, 0.1845], ["C", 0.5, 1.0, 0.1845], ["C", 0.6667, 0.3333, 0.1845], ["C", 0.8333, 0.6667, 0.1845], ["C", 0.8333, 0.1667, 0.1845], ["Si", 1.0, 0.5, 0.2272], ["Si", 0.1667, 0.8333, 0.2272], ["Si", 0.0, 0.0, 0.2272], ["Si", 0.1667, 0.3333, 0.2272], ["Si", 0.3333, 0.6667, 0.2272], ["Si", 0.3333, 0.1667, 0.2272], ["Si", 0.5, 0.5, 0.2272], ["Si", 0.6667, 0.8333, 0.2272], ["Si", 0.5, 1.0, 0.2272], ["Si", 0.6667, 0.3333, 0.2272], ["Si", 0.8333, 0.6667, 0.2272], ["Si", 0.8333, 0.1667, 0.2272], ["C", 0.1667, 0.6667, 0.2415], ["C", 0.3333, 0.0, 0.2415], ["C", 0.1667, 0.1667, 0.2415], ["C", 0.3333, 0.5, 0.2415], ["C", 0.5, 0.8333, 0.2415], ["C", 0.5, 0.3333, 0.2415], ["C", 0.6667, 0.6667, 0.2415], ["C", 0.8333, 0.0, 0.2415], ["C", 0.6667, 0.1667, 0.2415], ["C", 0.8333, 0.5, 0.2415], ["C", 0.0, 0.8333, 0.2415], ["C", 0.0, 0.3333, 0.2415], ["H", 0.1667, 0.6667, 0.2656], ["H", 0.3333, 0.0, 0.2656], ["H", 0.1667, 0.1667, 0.2656], ["H", 0.3333, 0.5, 0.2656], ["H", 0.5, 0.8333, 0.2656], ["H", 0.5, 0.3333, 0.2656], ["H", 0.6667, 0.6667, 0.2656], ["H", 0.8333, 0.0, 0.2656], ["H", 0.6667, 0.1667, 0.2656], ["H", 0.8333, 0.5, 0.2656], ["H", 0.0, 0.8333, 0.2656], ["H", 0.0, 0.3333, 0.2656], ["O", 0.7672, 0.7165, 0.9106], ["O", 0.2716, 0.3036, 0.7785], ["Lu", 0.4654, 0.2997, 0.7977], ["Lu", 0.648, 0.0014, 0.827], ["Ga", 0.8847, 0.831, 0.7443], ["O", 0.7467, 0.4895, 0.8711], ["O", 0.8352, 0.5212, 0.7908], ["Lu", 0.0311, 0.6431, 0.817], ["Lu", 0.8382, 0.3483, 0.8669], ["O", 0.5392, 0.9784, 0.7836], ["O", 0.8206, 0.6709, 0.6569], ["O", 0.3292, 0.1611, 0.9618], ["Ga", 0.8419, 0.3252, 0.9429], ["Ga", 0.4563, 0.8143, 0.94], ["O", 0.4256, 0.9108, 0.7305], ["Lu", 0.4031, 0.4817, 0.7433], ["O", 0.035, 0.9616, 0.7699], ["Lu", 0.2397, 0.1159, 0.8663], ["O", 0.0328, 0.1505, 0.7129], ["Ga", 0.7047, 0.0565, 0.904], ["O", 0.4911, 0.4839, 0.9624], ["O", 0.3195, 0.303, 0.7079], ["O", 0.9134, 0.2498, 0.7802], ["O", 0.8513, 0.3938, 0.7126], ["O", 0.2363, 0.4677, 0.844], ["Lu", 0.4253, 0.6525, 0.8244], ["O", 0.3543, 0.6731, 0.6544], ["O", 0.7412, 0.8138, 0.7702], ["O", 0.5255, 0.9008, 0.9024], ["O", 0.9779, 0.4231, 0.8266], ["O", 0.0729, 0.1237, 0.8297], ["Ga", 0.5499, 0.4155, 0.8635], ["O", 0.7717, 0.8388, 0.7128], ["O", 0.1445, 0.2336, 0.8909], ["O", 0.6888, 0.2248, 0.8299], ["O", 0.6482, 0.8035, 0.8286], ["Ga", 0.955, 0.0754, 0.8822], ["O", 0.22, 0.9616, 0.8284], ["O", 0.5986, 0.4889, 0.7096], ["Ga", 0.5119, 0.0943, 0.7498], ["O", 0.9123, 0.6858, 0.731], ["O", 0.8309, 0.1724, 0.655], ["O", 0.1756, 0.0012, 0.7046], ["O", 0.3347, 0.1741, 0.6562], ["O", 0.3561, 0.0843, 0.7736], ["O", 0.4156, 0.8587, 0.8367], ["Lu", 0.9771, 0.6525, 0.6859], ["O", 0.1656, 0.3243, 0.6565], ["Lu", 0.6093, 0.8692, 0.7428], ["Lu", 0.3026, 0.3294, 0.9332], ["O", 0.6444, 0.2682, 0.7687], ["O", 0.2635, 0.7436, 0.9208], ["Lu", 0.203, 0.5208, 0.6831], ["O", 0.3364, 0.6579, 0.9654], ["O", 0.4035, 0.6413, 0.7771], ["O", 0.6798, 0.8511, 0.6544], ["O", 0.5754, 0.4906, 0.7707], ["O", 0.7376, 0.0817, 0.7186], ["O", 0.4858, 0.4807, 0.6548], ["O", 0.1598, 0.8427, 0.9641], ["Ga", 0.8205, 0.8551, 0.9409], ["O", 0.8292, 0.1732, 0.9634], ["O", 0.2024, 0.7532, 0.7865], ["Lu", 0.2063, 0.1227, 0.7433], ["O", 0.6446, 0.3393, 0.656], ["O", 0.644, 0.8298, 0.9614], ["Lu", 0.9006, 0.7269, 0.8739], ["Ga", 0.1717, 0.1601, 0.6803], ["Lu", 0.6881, 0.2054, 0.6848], ["Ga", 0.4839, 0.3311, 0.6833], ["Lu", 0.8496, 0.0162, 0.6833], ["O", 0.6924, 0.3555, 0.9618], ["O", 0.5274, 0.5118, 0.8308], ["Ga", 0.804, 0.3293, 0.7977], ["O", 0.2994, 0.5143, 0.913], ["O", 0.462, 0.6724, 0.716], ["Ga", 0.1713, 0.4202, 0.8825], ["O", 0.7269, 0.2375, 0.9094], ["O", 0.9191, 0.7709, 0.8245], ["Lu", 0.9499, 0.2792, 0.7337], ["O", 0.9831, 0.9829, 0.9626], ["O", 0.8388, 0.0097, 0.9161], ["O", 0.0193, 0.4257, 0.9033], ["O", 0.0168, 0.5059, 0.6564], ["Lu", 0.2669, 0.6906, 0.7466], ["O", 0.1719, 0.4621, 0.7327], ["O", 0.815, 0.6757, 0.9642], ["Lu", 0.1058, 0.3132, 0.8083], ["Lu", 0.661, 0.5106, 0.9326], ["Lu", 0.7094, 0.6631, 0.8035], ["Ga", 0.0533, 0.9585, 0.8116], ["Lu", 0.6151, 0.666, 0.6829], ["O", 0.0153, 0.0199, 0.6549], ["Lu", 0.737, 0.4715, 0.7425], ["O", 0.0016, 0.4954, 0.9615], ["O", 0.183, 0.6993, 0.7037], ["O", 0.8162, 0.114, 0.8651], ["Lu", 0.2952, 0.8394, 0.8789], ["O", 0.4791, 0.386, 0.902], ["O", 0.4683, 0.98, 0.9615], ["Ga", 0.3456, 0.9307, 0.8018], ["O", 0.5054, 0.0153, 0.6568], ["O", 0.1624, 0.351, 0.9637], ["O", 0.5024, 0.1782, 0.7103], ["O", 0.3027, 0.0203, 0.9022], ["Ga", 0.3024, 0.989, 0.943], ["O", 0.0775, 0.692, 0.8647], ["O", 0.019, 0.9493, 0.8773], ["Ga", 0.1711, 0.5536, 0.9359], ["O", 0.1501, 0.8222, 0.655], ["O", 0.4375, 0.2416, 0.8442], ["Lu", 0.3215, 0.9341, 0.6886]]}, "structure_after_r2scan": {"lattice_angstrom": [[9.228, 5.328, 0.0], [-9.228, 5.328, 0.0], [0.0, 0.0, 44.32]], "sites_fractional": [["Si", 0.0061, 0.501, 0.6189], ["Si", 0.1659, 0.8315, 0.6184], ["Si", 0.0042, 0.0026, 0.6177], ["Si", 0.1677, 0.3312, 0.6187], ["Si", 0.3378, 0.6705, 0.618], ["Si", 0.3339, 0.1669, 0.6179], ["Si", 0.4964, 0.4979, 0.6175], ["Si", 0.6684, 0.8363, 0.6179], ["Si", 0.5024, 0.0029, 0.6197], ["Si", 0.6637, 0.3356, 0.6184], ["Si", 0.8328, 0.6676, 0.6193], ["Si", 0.8335, 0.1701, 0.6179], ["C", 0.1689, 0.6677, 0.6038], ["C", 0.334, 0.0, 0.6051], ["C", 0.1691, 0.1673, 0.6037], ["C", 0.3323, 0.5, 0.604], ["C", 0.5031, 0.8377, 0.6043], ["C", 0.4989, 0.3334, 0.6036], ["C", 0.6658, 0.6665, 0.6047], ["C", 0.836, 0.003, 0.6043], ["C", 0.6667, 0.1697, 0.6045], ["C", 0.8354, 0.5008, 0.6057], ["C", 0.9995, 0.8333, 0.6045], ["C", 0.0019, 0.3336, 0.6045], ["Si", 0.167, 0.6667, 0.5616], ["Si", 0.3335, 0.9997, 0.562], ["Si", 0.1672, 0.1669, 0.5613], ["Si", 0.3327, 0.4998, 0.5616], ["Si", 0.5004, 0.8344, 0.5617], ["Si", 0.4995, 0.333, 0.5613], ["Si", 0.6664, 0.6665, 0.5618], ["Si", 0.8338, 0.0006, 0.5616], ["Si", 0.6664, 0.1671, 0.5618], ["Si", 0.8339, 0.5001, 0.5622], ["Si", 0.9996, 0.833, 0.5618], ["Si", 0.0005, 0.3336, 0.5617], ["C", 0.1667, 0.5, 0.5474], ["C", 0.3333, 0.8333, 0.5474], ["C", 0.1667, 1.0, 0.5474], ["C", 0.3333, 0.3333, 0.5474], ["C", 0.5, 0.6667, 0.5474], ["C", 0.5, 0.1667, 0.5474], ["C", 0.6667, 0.5, 0.5474], ["C", 0.8333, 0.8333, 0.5474], ["C", 0.6667, 1.0, 0.5474], ["C", 0.8333, 0.3333, 0.5474], ["C", 0.0, 0.6667, 0.5474], ["C", 0.0, 0.1667, 0.5474], ["Si", 0.1667, 0.5, 0.5047], ["Si", 0.3333, 0.8333, 0.5047], ["Si", 0.1667, 1.0, 0.5047], ["Si", 0.3333, 0.3333, 0.5047], ["Si", 0.5, 0.6667, 0.5047], ["Si", 0.5, 0.1667, 0.5047], ["Si", 0.6667, 0.5, 0.5047], ["Si", 0.8333, 0.8333, 0.5047], ["Si", 0.6667, 1.0, 0.5047], ["Si", 0.8333, 0.3333, 0.5047], ["Si", 0.0, 0.6667, 0.5047], ["Si", 0.0, 0.1667, 0.5047], ["C", 0.1667, 0.6667, 0.4905], ["C", 0.3333, 0.0, 0.4905], ["C", 0.1667, 0.1667, 0.4905], ["C", 0.3333, 0.5, 0.4905], ["C", 0.5, 0.8333, 0.4905], ["C", 0.5, 0.3333, 0.4905], ["C", 0.6667, 0.6667, 0.4905], ["C", 0.8333, 0.0, 0.4905], ["C", 0.6667, 0.1667, 0.4905], ["C", 0.8333, 0.5, 0.4905], ["C", 0.0, 0.8333, 0.4905], ["C", 0.0, 0.3333, 0.4905], ["Si", 0.1667, 0.6667, 0.4479], ["Si", 0.3333, 0.0, 0.4479], ["Si", 0.1667, 0.1667, 0.4479], ["Si", 0.3333, 0.5, 0.4479], ["Si", 0.5, 0.8333, 0.4479], ["Si", 0.5, 0.3333, 0.4479], ["Si", 0.6667, 0.6667, 0.4479], ["Si", 0.8333, 0.0, 0.4479], ["Si", 0.6667, 0.1667, 0.4479], ["Si", 0.8333, 0.5, 0.4479], ["Si", 0.0, 0.8333, 0.4479], ["Si", 0.0, 0.3333, 0.4479], ["C", 1.0, 0.5, 0.4338], ["C", 0.1667, 0.8333, 0.4338], ["C", 0.0, 0.0, 0.4338], ["C", 0.1667, 0.3333, 0.4338], ["C", 0.3333, 0.6667, 0.4338], ["C", 0.3333, 0.1667, 0.4338], ["C", 0.5, 0.5, 0.4338], ["C", 0.6667, 0.8333, 0.4338], ["C", 0.5, 1.0, 0.4338], ["C", 0.6667, 0.3333, 0.4338], ["C", 0.8333, 0.6667, 0.4338], ["C", 0.8333, 0.1667, 0.4338], ["Si", 1.0, 0.5, 0.3911], ["Si", 0.1667, 0.8333, 0.3911], ["Si", 0.0, 0.0, 0.3911], ["Si", 0.1667, 0.3333, 0.3911], ["Si", 0.3333, 0.6667, 0.3911], ["Si", 0.3333, 0.1667, 0.3911], ["Si", 0.5, 0.5, 0.3911], ["Si", 0.6667, 0.8333, 0.3911], ["Si", 0.5, 1.0, 0.3911], ["Si", 0.6667, 0.3333, 0.3911], ["Si", 0.8333, 0.6667, 0.3911], ["Si", 0.8333, 0.1667, 0.3911], ["C", 0.1667, 0.6667, 0.3768], ["C", 0.3333, 0.0, 0.3768], ["C", 0.1667, 0.1667, 0.3768], ["C", 0.3333, 0.5, 0.3768], ["C", 0.5, 0.8333, 0.3768], ["C", 0.5, 0.3333, 0.3768], ["C", 0.6667, 0.6667, 0.3768], ["C", 0.8333, 0.0, 0.3768], ["C", 0.6667, 0.1667, 0.3768], ["C", 0.8333, 0.5, 0.3768], ["C", 0.0, 0.8333, 0.3768], ["C", 0.0, 0.3333, 0.3768], ["H", 0.1667, 0.6667, 0.3527], ["H", 0.3333, 0.0, 0.3527], ["H", 0.1667, 0.1667, 0.3527], ["H", 0.3333, 0.5, 0.3527], ["H", 0.5, 0.8333, 0.3527], ["H", 0.5, 0.3333, 0.3527], ["H", 0.6667, 0.6667, 0.3527], ["H", 0.8333, 0.0, 0.3527], ["H", 0.6667, 0.1667, 0.3527], ["H", 0.8333, 0.5, 0.3527], ["H", 0.0, 0.8333, 0.3527], ["H", 0.0, 0.3333, 0.3527], ["Si", 0.0013, 0.4995, 0.9997], ["Si", 0.1627, 0.8328, 1.0], ["Si", 0.9974, 0.9959, 0.9993], ["Si", 0.1638, 0.3334, 0.9994], ["Si", 0.3327, 0.6627, 0.0018], ["Si", 0.3315, 0.1644, 0.9997], ["Si", 0.4984, 0.4976, 0.9996], ["Si", 0.6618, 0.831, 0.9995], ["Si", 0.4944, 0.9967, 0.9999], ["Si", 0.6689, 0.335, 0.9997], ["Si", 0.8317, 0.6688, 0.0008], ["Si", 0.8314, 0.163, 0.0003], ["C", 0.1655, 0.6655, 0.0136], ["C", 0.3312, 0.9991, 0.0142], ["C", 0.1649, 0.1656, 0.013], ["C", 0.3324, 0.4967, 0.0147], ["C", 0.4981, 0.833, 0.0141], ["C", 0.5, 0.3315, 0.0133], ["C", 0.6627, 0.6655, 0.0142], ["C", 0.8303, 0.9966, 0.0137], ["C", 0.6632, 0.1646, 0.0133], ["C", 0.8349, 0.501, 0.0136], ["C", 0.9983, 0.8319, 0.015], ["C", 0.9976, 0.3321, 0.0141], ["Si", 0.1657, 0.6661, 0.0567], ["Si", 0.333, 0.0001, 0.0568], ["Si", 0.1662, 0.1664, 0.0562], ["Si", 0.3334, 0.499, 0.0569], ["Si", 0.5002, 0.8336, 0.0569], ["Si", 0.5, 0.3328, 0.0565], ["Si", 0.6656, 0.6666, 0.0567], ["Si", 0.8327, 0.999, 0.0565], ["Si", 0.6655, 0.1662, 0.0564], ["Si", 0.834, 0.5003, 0.0566], ["Si", 0.9997, 0.8332, 0.0569], ["Si", 0.9997, 0.3332, 0.0567], ["C", 0.1667, 0.5, 0.0709], ["C", 0.3333, 0.8333, 0.0709], ["C", 0.1667, 1.0, 0.0709], ["C", 0.3333, 0.3333, 0.0709], ["C", 0.5, 0.6667, 0.0709], ["C", 0.5, 0.1667, 0.0709], ["C", 0.6667, 0.5, 0.0709], ["C", 0.8333, 0.8333, 0.0709], ["C", 0.6667, 1.0, 0.0709], ["C", 0.8333, 0.3333, 0.0709], ["C", 0.0, 0.6667, 0.0709], ["C", 0.0, 0.1667, 0.0709], ["Si", 0.1667, 0.5, 0.1136], ["Si", 0.3333, 0.8333, 0.1136], ["Si", 0.1667, 1.0, 0.1136], ["Si", 0.3333, 0.3333, 0.1136], ["Si", 0.5, 0.6667, 0.1136], ["Si", 0.5, 0.1667, 0.1136], ["Si", 0.6667, 0.5, 0.1136], ["Si", 0.8333, 0.8333, 0.1136], ["Si", 0.6667, 1.0, 0.1136], ["Si", 0.8333, 0.3333, 0.1136], ["Si", 0.0, 0.6667, 0.1136], ["Si", 0.0, 0.1667, 0.1136], ["C", 0.1667, 0.6667, 0.1279], ["C", 0.3333, 0.0, 0.1279], ["C", 0.1667, 0.1667, 0.1279], ["C", 0.3333, 0.5, 0.1279], ["C", 0.5, 0.8333, 0.1279], ["C", 0.5, 0.3333, 0.1279], ["C", 0.6667, 0.6667, 0.1279], ["C", 0.8333, 0.0, 0.1279], ["C", 0.6667, 0.1667, 0.1279], ["C", 0.8333, 0.5, 0.1279], ["C", 0.0, 0.8333, 0.1279], ["C", 0.0, 0.3333, 0.1279], ["Si", 0.1667, 0.6667, 0.1704], ["Si", 0.3333, 0.0, 0.1704], ["Si", 0.1667, 0.1667, 0.1704], ["Si", 0.3333, 0.5, 0.1704], ["Si", 0.5, 0.8333, 0.1704], ["Si", 0.5, 0.3333, 0.1704], ["Si", 0.6667, 0.6667, 0.1704], ["Si", 0.8333, 0.0, 0.1704], ["Si", 0.6667, 0.1667, 0.1704], ["Si", 0.8333, 0.5, 0.1704], ["Si", 0.0, 0.8333, 0.1704], ["Si", 0.0, 0.3333, 0.1704], ["C", 1.0, 0.5, 0.1845], ["C", 0.1667, 0.8333, 0.1845], ["C", 0.0, 0.0, 0.1845], ["C", 0.1667, 0.3333, 0.1845], ["C", 0.3333, 0.6667, 0.1845], ["C", 0.3333, 0.1667, 0.1845], ["C", 0.5, 0.5, 0.1845], ["C", 0.6667, 0.8333, 0.1845], ["C", 0.5, 1.0, 0.1845], ["C", 0.6667, 0.3333, 0.1845], ["C", 0.8333, 0.6667, 0.1845], ["C", 0.8333, 0.1667, 0.1845], ["Si", 1.0, 0.5, 0.2272], ["Si", 0.1667, 0.8333, 0.2272], ["Si", 0.0, 0.0, 0.2272], ["Si", 0.1667, 0.3333, 0.2272], ["Si", 0.3333, 0.6667, 0.2272], ["Si", 0.3333, 0.1667, 0.2272], ["Si", 0.5, 0.5, 0.2272], ["Si", 0.6667, 0.8333, 0.2272], ["Si", 0.5, 1.0, 0.2272], ["Si", 0.6667, 0.3333, 0.2272], ["Si", 0.8333, 0.6667, 0.2272], ["Si", 0.8333, 0.1667, 0.2272], ["C", 0.1667, 0.6667, 0.2415], ["C", 0.3333, 0.0, 0.2415], ["C", 0.1667, 0.1667, 0.2415], ["C", 0.3333, 0.5, 0.2415], ["C", 0.5, 0.8333, 0.2415], ["C", 0.5, 0.3333, 0.2415], ["C", 0.6667, 0.6667, 0.2415], ["C", 0.8333, 0.0, 0.2415], ["C", 0.6667, 0.1667, 0.2415], ["C", 0.8333, 0.5, 0.2415], ["C", 0.0, 0.8333, 0.2415], ["C", 0.0, 0.3333, 0.2415], ["H", 0.1667, 0.6667, 0.2656], ["H", 0.3333, 0.0, 0.2656], ["H", 0.1667, 0.1667, 0.2656], ["H", 0.3333, 0.5, 0.2656], ["H", 0.5, 0.8333, 0.2656], ["H", 0.5, 0.3333, 0.2656], ["H", 0.6667, 0.6667, 0.2656], ["H", 0.8333, 0.0, 0.2656], ["H", 0.6667, 0.1667, 0.2656], ["H", 0.8333, 0.5, 0.2656], ["H", 0.0, 0.8333, 0.2656], ["H", 0.0, 0.3333, 0.2656], ["O", 0.7847, 0.7186, 0.9102], ["O", 0.3106, 0.2969, 0.7776], ["Lu", 0.5111, 0.3033, 0.7984], ["Lu", 0.6889, 0.0079, 0.8262], ["Ga", 0.9274, 0.8504, 0.7419], ["O", 0.7706, 0.4918, 0.8724], ["O", 0.8683, 0.5238, 0.7902], ["Lu", 0.0626, 0.6452, 0.8179], ["Lu", 0.8658, 0.3538, 0.867], ["O", 0.5792, 0.9744, 0.7833], ["O", 0.8292, 0.667, 0.6566], ["O", 0.3333, 0.159, 0.9618], ["Ga", 0.8393, 0.3202, 0.9453], ["Ga", 0.4668, 0.8142, 0.9403], ["O", 0.4417, 0.8967, 0.7319], ["Lu", 0.4271, 0.4744, 0.7428], ["O", 0.0849, 0.9645, 0.7682], ["Lu", 0.2622, 0.1203, 0.8658], ["O", 0.0348, 0.1516, 0.7099], ["Ga", 0.7226, 0.0597, 0.9047], ["O", 0.4989, 0.4839, 0.9623], ["O", 0.3297, 0.2951, 0.7076], ["O", 0.9424, 0.2439, 0.7812], ["O", 0.8671, 0.391, 0.7113], ["O", 0.2722, 0.469, 0.8423], ["Lu", 0.4603, 0.6583, 0.8234], ["O", 0.3486, 0.6745, 0.6544], ["O", 0.7884, 0.8309, 0.7699], ["O", 0.5424, 0.9058, 0.9032], ["O", 0.0084, 0.4242, 0.8266], ["O", 0.1091, 0.1256, 0.8276], ["Ga", 0.5745, 0.4186, 0.8639], ["O", 0.794, 0.8423, 0.7124], ["O", 0.166, 0.2379, 0.8904], ["O", 0.7139, 0.2302, 0.8288], ["O", 0.6833, 0.8075, 0.8277], ["Ga", 0.976, 0.0791, 0.8845], ["O", 0.2498, 0.957, 0.8298], ["O", 0.6112, 0.4737, 0.7089], ["Ga", 0.5529, 0.0853, 0.7503], ["O", 0.9282, 0.6881, 0.7296], ["O", 0.8256, 0.1713, 0.6551], ["O", 0.1767, 0.9887, 0.705], ["O", 0.335, 0.1739, 0.6559], ["O", 0.4013, 0.0818, 0.7767], ["O", 0.454, 0.8655, 0.8372], ["Lu", 0.9931, 0.6538, 0.6848], ["O", 0.17, 0.3233, 0.6559], ["Lu", 0.6283, 0.8545, 0.7441], ["Lu", 0.3144, 0.3297, 0.9334], ["O", 0.6832, 0.2692, 0.7671], ["O", 0.2774, 0.7456, 0.92], ["Lu", 0.2109, 0.5124, 0.6828], ["O", 0.3399, 0.657, 0.965], ["O", 0.4409, 0.645, 0.7761], ["O", 0.6796, 0.8423, 0.6548], ["O", 0.6062, 0.4933, 0.77], ["O", 0.7387, 0.0784, 0.72], ["O", 0.491, 0.4872, 0.6548], ["O", 0.1632, 0.8407, 0.9635], ["Ga", 0.8293, 0.8519, 0.9415], ["O", 0.8277, 0.1652, 0.9637], ["O", 0.2398, 0.7483, 0.7888], ["Lu", 0.2714, 0.1198, 0.743], ["O", 0.6432, 0.3341, 0.6558], ["O", 0.6497, 0.8281, 0.9614], ["Lu", 0.9254, 0.7315, 0.874], ["Ga", 0.1715, 0.1476, 0.6818], ["Lu", 0.6881, 0.205, 0.6861], ["Ga", 0.4851, 0.3347, 0.68], ["Lu", 0.8486, 0.0164, 0.6823], ["O", 0.6922, 0.3523, 0.962], ["O", 0.565, 0.5172, 0.83], ["Ga", 0.8385, 0.3321, 0.7976], ["O", 0.3208, 0.5193, 0.9128], ["O", 0.4832, 0.6638, 0.7156], ["Ga", 0.2018, 0.4285, 0.8806], ["O", 0.7503, 0.2438, 0.9093], ["O", 0.9519, 0.775, 0.8239], ["Lu", 0.9615, 0.2739, 0.734], ["O", 0.9895, 0.9826, 0.963], ["O", 0.8526, 0.0081, 0.9167], ["O", 0.0486, 0.4332, 0.9001], ["O", 0.0243, 0.5045, 0.656], ["Lu", 0.2869, 0.6817, 0.747], ["O", 0.1878, 0.4538, 0.7343], ["O", 0.82, 0.6754, 0.9644], ["Lu", 0.1447, 0.3138, 0.806], ["Lu", 0.6714, 0.5127, 0.9325], ["Lu", 0.7452, 0.6704, 0.8018], ["Ga", 0.09, 0.96, 0.8101], ["Lu", 0.6436, 0.6641, 0.6834], ["O", 0.0158, 0.0165, 0.6549], ["Lu", 0.7643, 0.4749, 0.7419], ["O", 0.0048, 0.4915, 0.9606], ["O", 0.1924, 0.6912, 0.705], ["O", 0.8399, 0.1191, 0.866], ["Lu", 0.3207, 0.8471, 0.8783], ["O", 0.4926, 0.3862, 0.9016], ["O", 0.4728, 0.9781, 0.9618], ["Ga", 0.3809, 0.9294, 0.8033], ["O", 0.5084, 0.0156, 0.6569], ["O", 0.1685, 0.348, 0.9629], ["O", 0.4944, 0.1524, 0.7139], ["O", 0.3191, 0.0223, 0.9023], ["Ga", 0.3094, 0.987, 0.943], ["O", 0.1011, 0.694, 0.8653], ["O", 0.039, 0.9543, 0.8772], ["Ga", 0.1818, 0.5526, 0.9341], ["O", 0.1596, 0.8228, 0.6551], ["O", 0.4627, 0.245, 0.8446], ["Lu", 0.3325, 0.9217, 0.6897]]}, "definitions": "The barrier for holes is the channel's valence edge less the insulator's, and that for electrons is the insulator's conduction edge less the channel's. By our own rule, the glass's valence edge passes over one filled level for every 20 anions, which in oxides usually puts it 0.2 to 0.7 eV under the highest, and with nitrogen can put it further. Its conduction edge passes over up to as many empty levels that are spread over fewer than ten atoms.", "run_times": ["r²SCAN and HSE06 on the channel's crystal (8 atoms): 8 s on 16 vCPUs (Intel Xeon).", "melt, quench and vibrations of the glass with PET-MAD, 6 runs (105 atoms): 1,722 to 3,261 s each on 4 vCPUs (AMD EPYC).", "r²SCAN relaxation of the glass in the DFT code, 6 runs (105 atoms): 235 to 914 s each on 16 vCPUs (Intel Xeon).", "levels of the glass in the DFT code, once with HSE06 and twice with dielectric-dependent PBE0, 6 runs (105 atoms): 415 to 1,125 s each on 16 vCPUs (AMD EPYC, Intel Xeon).", "melt and quench of the insulator on the channel with PET-MAD, 10 runs (280 atoms): 706 to 1,774 s each on 16 vCPUs (AMD EPYC, Intel Xeon).", "r²SCAN relaxation of the stack in the DFT code, 10 runs (376 atoms): 276 to 804 s each on 16 vCPUs (Intel Xeon)."]}